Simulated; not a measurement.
{"formula": "TaAuZn2", "space_group": "P4/mmm", "property": "Bader charges", "method": {"name": "r²SCAN, with Bader's analysis of the density", "program": "our DFT code", "known_error": "In our tests on over 100 crystals, our DFT code's and VASP's mean charges of an element differed by 0.01 e in the median, and by about 0.3 e at most, in perchlorates, where our DFT code's match a calculation with all the electrons."}, "notes": ["A Bader charge is not an oxidation state: in a salt it's usually smaller, and in an alloy it also counts how the atoms share the space.", "Our own script averages the atoms' charges, and gives any maximum of the density on a bond between two like atoms of a non-metal or metalloid to those atoms.", "Electrons between the atoms, as in an electride, count as an atom's unless the density has a maximum there.", "The values leave out spin–orbit coupling."], "structure": {"cell": {"a": 2.875, "c": 7.595}, "sites": [["Ta", "1a", 0, 0, 0], ["Au", "1b", 0, 0, 0.5], ["Zn", "2h", 0.5, 0.5, 0.2567]], "relaxed_in": "r²SCAN", "starting_structure": "a calculated one from the Alexandria database"}, "values": {"mean_charges_e": {"Ta": 0.52, "Au": -0.55, "Zn": 0.02}, "mean_basin_volumes_Å3": {"Ta": 17.1, "Au": 19.1, "Zn": 13.3}}, "ground_state": {"method": "r²SCAN", "program": "our DFT code", "energy_above_hull_meV_per_atom": 74, "magnetic_order": "none"}, "run_times": {"this_property": ["Our DFT code, r²SCAN single point with Bader charges (4 atoms, 3,072 k-points): 19 s on 4 vCPUs (AMD EPYC)."]}}